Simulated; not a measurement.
{"formula": "LaPt3Ge2", "space_group": "P6_3/mmc", "property": "relaxed structure and formation energy", "method": {"name": "r²SCAN", "program": "our DFT code", "known_error": "On alloys and other crystals with few anions or none in our tests, it missed measured formation enthalpies by 0.05 eV per atom and volumes by 1.5% on average. Its competing phases and elements may have used any of our builds. Put on one zero, their energies agreed within 0.13 meV per atom in nine of ten, but about one magnetic run in fifty ended in another state."}, "notes": ["A learned potential took the relaxation's first steps, and DFT finished it. No distortion of lower symmetry was looked for, except any that an order of spins or orbitals brings, so the crystal may be unstable against one.", "The values with spin–orbit coupling rest on a further run, with no atom moved. All the others leave it out. In our tests on six compounds, our DFT code and VASP differed by 0.01 eV per atom on average in the coupling's effect on the formation energy.", "The hull is built from a list of measured and predicted phases of these elements, in the same method. Most of those were relaxed by a learned potential and then loosely by DFT, which in a few left the potential's cell as it was.", "In our tests the cohesive energies of 22 transition metals missed by 0.4 eV per atom on average, and a compound carries its elements' errors in proportion.", "The states at the Fermi level are averaged over about 0.1 eV.", "A label such as Pt1 counts that element's sites, in the structure's order.", "The formation energy is relative to double hcp La, fcc Pt and diamond Ge."], "values": {"formation_energy_eV_per_atom": -0.848, "energy_above_hull_meV_per_atom": 90, "cohesive_energy_eV_per_atom": 5.64, "band_gap_eV": 0.0, "states_at_fermi_level_per_eV_per_atom": 0.45, "unenhanced_sommerfeld_coefficient_mJ_per_K2_per_mol_of_atoms": 1.07, "density_g_per_cm3": 12.8, "volume_Å3_per_atom": 18.79, "magnetic_order": "none", "formation_energy_with_spin_orbit_eV_per_atom": -0.821, "band_gap_with_spin_orbit_eV": 0.0, "states_at_fermi_level_with_spin_orbit_per_eV_per_atom": 0.48, "dimensions_of_bonding": 3, "is_polar": false, "nearest_neighbours_Å": {"Pt–Ge": 2.51, "Pt–Pt": 2.79, "La–Ge": 3.2}, "neighbours": {"La": "6 Ge at 3.20 Å and 8 Pt (6 at 3.35 and 2 at 3.48 Å)", "Pt1": "6 Pt at 2.79 Å, 6 Ge at 2.90 Å and 2 La at 3.48 Å", "Pt2": "4 Ge (3 at 2.51 and 1 at 2.72 Å), 3 Pt at 2.79 Å and 3 La at 3.35 Å", "Ge": "7 Pt (3 at 2.51, 1 at 2.72 and 3 at 2.90 Å) and 3 La at 3.20 Å"}, "shortest_distances_of_other_pairs_Å": {"Ge–Ge": 3.86}, "lowest_mixture_of_other_formulas": [{"formula": "LaPt2Ge2", "space_group": "P2_1/c", "share_of_atoms": 0.595, "formation_energy_eV_per_atom": -1.045, "structure_is_from": "the Materials Project"}, {"formula": "La2Pt8Ge", "space_group": "Amm2", "share_of_atoms": 0.262, "formation_energy_eV_per_atom": -0.949, "structure_is_from": "OQMD"}, {"formula": "PtGe", "space_group": "Pnma", "share_of_atoms": 0.143, "formation_energy_eV_per_atom": -0.471, "structure_is_from": "the Materials Project"}], "energy_above_that_mixture_meV_per_atom": 90}, "structure": {"cell": {"a": 4.327, "c": 13.906}, "sites": [["La", "2b", 0, 0, 0.25], ["Pt", "2a", 0, 0, 0], ["Pt", "4f", "1/3", "2/3", 0.0894], ["Ge", "4f", "1/3", "2/3", 0.606]], "relaxed_in": "r²SCAN", "before_relaxation": {"source": "a calculated one from the Alexandria database", "space_group": "P6_3/mmc", "cell": {"a": 4.385, "c": 13.74}, "sites": [["La", "2b", 0, 0, 0.25], ["Pt", "2a", 0, 0, 0], ["Pt", "4f", "1/3", "2/3", 0.0908], ["Ge", "4f", "1/3", "2/3", 0.6069]]}}, "notes_on_the_results": {"notes": ["Another structure of this formula, one from Alexandria in space group C2/m, lies 76 meV per atom below the crystal. That structure has a formation energy of −0.924 eV per atom and 18.6 Å³ per atom, and is listed with 18 atoms in its primitive cell. On its own mesh of k-points, that structure's gap is zero in r²SCAN.", "No lower state came from starting with parallel spins."]}, "run_times": {"relaxation_and_ground_state": ["The learned potential PET-MAD, first guess at the structure, which DFT may not use (12 atoms): 10 s on 4 vCPUs (AMD EPYC).", "Our DFT code, r²SCAN single point, 5 runs (12 atoms): from 12 s (192 k-points, light settings) to 34 s (576 k-points) on 4 vCPUs (Intel Xeon), summing to 2.0 min.", "Our DFT code, r²SCAN relaxation (12 atoms, 243 k-points, 6 steps): 8 s on 16 vCPUs (Intel Xeon).", "Our DFT code, r²SCAN single point with band energies (12 atoms, 243 k-points, bands at 101 k-points): 15 s on 16 vCPUs (Intel Xeon).", "Our DFT code, r²SCAN single point with density of states (12 atoms, 147 k-points, 1,176-point k-mesh for the density of states): 11 s on 16 vCPUs (Intel Xeon).", "Our DFT code, r²SCAN+SOC single point with density of states (12 atoms, 147 k-points, 1,176-point k-mesh for the density of states): 90 s on 16 vCPUs (Intel Xeon).", "Together these used 42 vCPU-minutes."]}}